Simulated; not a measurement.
{"formula": "Cr2MnFeAl2", "space_group": "P4mm", "property": "plasma frequency and Fermi velocity", "method": {"name": "r²SCAN", "program": "The DFT code and BoltzTraP2 26.3.1", "known_error": "In our tests on 28 metals, its plasma frequencies missed the measured ones by 13% in the median and were mostly too high, most of all in the magnets Fe and FeSn, at 1.7 and 2.6 times the measured."}, "notes": ["BoltzTraP2 interpolated the bands from 229 irreducible k-points. The sums over the Fermi surface are at 300 K, without spin–orbit coupling. The plasma frequency is Drude's, unscreened. All electrons are taken to have one mean free path λ, which isn't calculated. Correlations that make electrons heavier are left out.", "These are the figures of the magnetic order that is given, and can change much with that order.", "The remaining notes are on the crystal's structure and ground state.", "r²SCAN puts the magnetic metals Cr, Fe and Co too low in energy beside many of their compounds, so one that has been made can seem unstable, most of all where that element is among its competing phases.", "r²SCAN can give a metal moments that are too large, or that the real one lacks, and can choose the wrong order.", "r²SCAN's large moments on Cr made several metals' volumes over 5% too large in our tests."], "caution": "The crystal's structure or ground state is in some doubt; see the notes after the results.", "structure": {"cell": {"a": 2.963, "c": 9.344}, "sites": [["Cr", "1a", 0, 0, 0], ["Cr", "1a", 0, 0, 0.3427], ["Mn", "1b", 0.5, 0.5, 0.5209], ["Fe", "1b", 0.5, 0.5, 0.8491], ["Al", "1a", 0, 0, 0.6993], ["Al", "1b", 0.5, 0.5, 0.1687]], "relaxed_in": "r²SCAN", "starting_structure": "a calculated one, made by putting other elements into a structure from the Materials Project or the Crystallography Open Database and relaxing it with the learned potential PET-OMat"}, "values": {"plasma_frequency_eV": 2.2, "rms_fermi_velocity_1e5_m_per_s": 2.4, "resistivity_times_mean_free_path_1e-16_ohm_m2": 27.4, "lowest_plasma_frequency_eV": 1.17, "highest_plasma_frequency_eV": 2.56, "resistivity_times_mean_free_path_along_best_axis_1e-16_ohm_m2": 20.1, "resistivity_times_mean_free_path_along_worst_axis_1e-16_ohm_m2": 100}, "ground_state": {"method": "r²SCAN", "program": "dft", "energy_above_hull_meV_per_atom": 133, "magnetic_order": "antiferromagnetic"}, "notes_on_the_results": {"notes": ["The plasma frequency is 2.56 eV in the ab plane and 1.17 along c, with a root mean square of 2.20. On their own k-mesh, these sums have 0.44 states per eV and atom at the Fermi level.", "The resistivity times λ is 20.1 × 10⁻¹⁶ Ω m² in the ab plane and 100 along c, with a harmonic mean of 27.4.", "The remaining notes are on the crystal's structure and ground state.", "In its magnetic order, a distortion strains the crystal by up to 0.9%, which is averaged out in the structure that is given."]}, "run_times": {"this_property": ["r²SCAN single point with band energies, 3 runs (12 atoms, 576 k-points, spin-polarised): from 25 s (bands at 93 k-points) to 2.4 min (bands at 320 k-points) on 16 vCPUs (AMD EPYC), summing to 3.5 min.", "BoltzTraP2, band interpolation and Boltzmann transport, 2 runs (12 atoms, 12 bands): 3 s (93 irreducible k-points) and 4 s (229 irreducible k-points) on 4 vCPUs (AMD EPYC).", "Together these used 57 vCPU-minutes."]}}